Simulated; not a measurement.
{"formula": "ZnTa2O6", "space_group": "C2/m", "property": "phonon spectrum", "method": {"name": "harmonic phonons by finite displacements in r²SCAN", "program": "Our DFT code for the forces and phonopy 4.13 for the interpolation, with our own scripts for the force constants and sums", "known_error": "In our tests of r²SCAN, 11 of 136 crystals with a measured structure had an imaginary mode, and in 7 crystals whose lowest mode was at 20i to 73i cm⁻¹, VASP's lay within 9 cm⁻¹ of it."}, "notes": ["The force constants are from frozen waves at 12 distinct wavevectors, on a superlattice that is at least 12 Å across.", "The LO–TO splitting is from Born charges and ε∞ found by perturbation theory in our DFT code with r²SCAN.", "The optical frequencies at Γ are without the shift of the longitudinal modes.", "The zone's boundary is listed only where a wave doubles the cell.", "The dispersion's lines are in the reciprocal axes of the conventional cell, and run from Γ up to the wave that doubles the primitive cell. A point with * is interpolated, which is least sure for the lowest branches, and can make a real mode imaginary. At ζ = 0 the longitudinal modes have their shift for that direction. A mode with * that lies below the lowest calculated one may be the interpolation's own error.", "A negative frequency is an imaginary one.", "Wavevectors q are in the reciprocal axes of the conventional cell.", "The values leave out spin–orbit coupling.", "The remaining notes are on the crystal's structure and ground state.", "In a wide-gap oxide of Ti, V, Nb, Ta, Mo or W, the gap in r²SCAN is typically 0 to 15% below the measured edge of absorption, by our tests."], "caution": "Some of these results are doubtful; see the notes after them.", "values": {"has_imaginary_modes": true, "most_imaginary_frequency_cm-1": -114, "most_imaginary_at": "Γ", "highest_frequency_cm-1": 901, "optical_frequencies_at_gamma_cm-1": [-114, 106, 118, 137, 185, 190, 197, 199, 219, 274, 288, 306, 308, 310, 436, 453, 480, 520, 583, 709, 716, 738, 824, 875], "highest_longitudinal_frequency_at_gamma_cm-1": 901, "frequencies_at_zone_boundary_cm-1": {"q = (1, 0, 1/2)": [-109, 60, 63, 101, 110, 123, 140, 179, 182, 189, 204, 235, 277, 286, 295, 310, 332, 381, 494, 512, 519, 582, 738, 752, 828, 830, 861], "q = (0, 0, 1/2)": [-108, 42, 71, 86, 93, 119, 140, 163, 197, 215, 238, 250, 279, 285, 290, 293, 296, 414, 491, 522, 560, 584, 688, 738, 745, 881, 891], "q = (1, 0, 0)": [-106, 54, 67, 87, 121, 123, 147, 157, 179, 191, 223, 231, 262, 292, 304, 316, 328, 464, 477, 488, 513, 582, 738, 741, 776, 855, 895], "q = (1/2, 1/2, 1/2)": [-94, 9, 86, 98, 126, 148, 150, 163, 204, 224, 228, 248, 266, 302, 316, 350, 387, 394, 428, 454, 491, 701, 740, 743, 787, 887, 901], "q = (1/2, 1/2, 0)": [-89, -52, 105, 114, 121, 134, 152, 168, 199, 233, 236, 269, 281, 289, 294, 359, 391, 423, 428, 446, 468, 699, 741, 745, 789, 892, 895]}, "dispersion_cm-1": {"(ζ, 0, 0)": {"ζ = 0": [-114, 0, 0, 0, 118, 137, 138, 185, 190, 197, 207, 250, 274, 288, 306, 310, 379, 453, 464, 482, 520, 583, 709, 738, 800, 875, 885], "ζ = 5/12*": [-116, 40, 41, 78, 108, 119, 149, 180, 183, 207, 209, 238, 269, 292, 307, 308, 364, 457, 470, 479, 517, 591, 718, 736, 795, 868, 891], "ζ = 1/2*": [-115, 46, 48, 90, 101, 120, 148, 177, 182, 205, 213, 235, 267, 292, 307, 307, 358, 459, 472, 478, 516, 591, 722, 736, 793, 866, 892], "ζ = 1": [-106, 54, 67, 87, 121, 123, 147, 157, 179, 191, 223, 231, 262, 292, 304, 316, 328, 464, 477, 488, 513, 582, 738, 741, 776, 855, 895]}, "(0, ζ, 0)": {"ζ = 0": [-68, 0, 0, 0, 106, 118, 137, 190, 197, 199, 219, 264, 274, 288, 306, 308, 320, 436, 453, 480, 520, 709, 716, 738, 821, 824, 875], "ζ = 1/2*": [-89, -36, 98, 110, 121, 144, 144, 176, 184, 219, 256, 275, 277, 281, 322, 335, 388, 424, 431, 446, 469, 699, 740, 742, 786, 889, 899], "ζ = 1": [-106, 54, 67, 87, 121, 123, 147, 157, 179, 191, 223, 231, 262, 292, 304, 316, 328, 464, 477, 488, 513, 582, 738, 741, 776, 855, 895]}, "(0, 0, ζ)": {"ζ = 0": [-114, 0, 0, 0, 118, 130, 137, 185, 190, 197, 200, 222, 274, 288, 306, 310, 314, 442, 453, 520, 582, 583, 709, 720, 738, 875, 894], "ζ = 1/4*": [-111, 27, 40, 58, 117, 119, 139, 173, 188, 208, 218, 237, 272, 289, 299, 302, 308, 424, 474, 520, 574, 583, 694, 736, 738, 879, 892], "ζ = 1/2": [-108, 42, 71, 86, 93, 119, 140, 163, 197, 215, 238, 250, 279, 285, 290, 293, 296, 414, 491, 522, 560, 584, 688, 738, 745, 881, 891]}}, "density_of_states": {"bin_width_cm-1": 50, "percent_of_modes": [1, 6, 10, 10, 10, 10, 7, 4, 5, 7, 2, 1, 1, 2, 7, 3, 2, 7, 0], "percent_imaginary": 5.9}, "mean_frequency_cm-1": null, "zero_point_energy_meV_per_atom": null, "vibrational_entropy_J_per_K_mol_atoms": null, "isochoric_heat_capacity_J_per_K_mol_atoms": null}, "structure": {"cell": {"a": 9.814, "b": 3.78, "c": 6.5, "beta": 114.23}, "sites": [["Zn", "2a", 0, 0, 0], ["Ta", "4i", 0.1822, 0, 0.6461], ["O", "4i", 0.012, 0, 0.7088], ["O", "4i", 0.3035, 0, 0.431], ["O", "4i", 0.3444, 0, 0.9103]], "relaxed_in": "r²SCAN", "starting_structure": "a guess, made by putting other elements into a known structure and scaling its cell"}, "ground_state": {"method": "r²SCAN", "program": "our DFT code", "energy_above_hull_meV_per_atom": 78, "magnetic_order": "none"}, "notes_on_the_results": {"notes": ["There are imaginary modes at 12 of the 12 wavevectors that were calculated. The lowest calculated mode is 114i cm⁻¹ at Γ. It has 81% of its kinetic energy on Zn and 15% on O, and moves the atoms mostly along b. Zn moves furthest. So the crystal would distort at 0 K, unless zero-point motion prevents it. Heat can make such a structure stable, which harmonic phonons can't show.", "The sums over the modes don't count as values, since they need every mode to be real. With every imaginary mode, which is 5.9% of all, taken as a real one of the same size, the sums over the zone give a mean frequency of 364 cm⁻¹, a zero-point energy of 67.7 meV per atom, and at 298 K an entropy of 21.8 and a heat capacity of 18.8 J/(K·mol of atoms).", "The remaining notes are on the crystal's structure and ground state.", "The crystal lies 78 meV per atom above another structure of this formula, a measured one (COD 2002311) in space group Pbcn."]}, "run_times": {"this_property": ["Our DFT code, r²SCAN single point, 95 runs: from 5 s (9 atoms, 96 k-points) to 64 s (27 atoms, 32 k-points) on 4 vCPUs, summing to 34 min.", "Our DFT code, r²SCAN single point, 49 runs (54 atoms, 16 k-points): 10 to 50 s each on 16 vCPUs, summing to 19 min.", "Our DFT code, r²SCAN DFPT permittivity and Born charges with their ground state (9 atoms, 100 k-points, further k-points of its own for the field's response): 9 s on 16 vCPUs (Intel Xeon).", "phonopy, phonon spectrum and thermal properties from given force constants (9 atoms): 4 s on 4 vCPUs (AMD EPYC).", "phonopy, phonon density of states from given force constants (9 atoms): 3 s on 4 vCPUs (AMD EPYC).", "phonopy, phonon dispersion from given force constants (9 atoms): 1 s on 4 vCPUs (AMD EPYC).", "Together these used 7.5 vCPU-hours."]}}